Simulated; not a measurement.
{"formula": "MgHf", "space_group": "P-3m1", "property": "electric field gradients and quadrupole couplings", "method": {"name": "r²SCAN", "program": "dft", "known_error": "In our tests on 74 crystals, 83 quadrupole couplings of various elements lay typically 10% from the measured ones, and within 25% four times in five, though small ones can be far off."}, "notes": ["The gradients are for atoms at rest. Vzz is the tensor's principal value of largest size. A coupling is the size of eQVzz/h, for the isotope's tabulated quadrupole moment Q (Stone, IAEA, INDC(NDS)-0833, 2021).", "Spin–orbit coupling is left out, which can move the gradients at and beside Hf. In our tests it moved some heavy elements' by next to nothing, and Bi's in Bi₂Se₃ by over half."], "caution": "Some of these results are doubtful; see the notes after them.", "structure": {"cell": {"a": 3.19, "c": 10.277}, "sites": [["Mg", "2d", "1/3", "2/3", 0.1266], ["Hf", "2d", "1/3", "2/3", 0.6168]], "relaxed_in": "r²SCAN", "starting_structure": "a calculated one from the Alexandria database"}, "values": {"sites": {"Mg": {"Vzz_1e21_V_per_m2": -1.27, "asymmetry": 0.0, "Vzz_axis": "along c", "isotope": "25Mg", "quadrupole_coupling_size_MHz": 6.11, "highest_NQR_line_MHz": 1.83}, "Hf": {"Vzz_1e21_V_per_m2": 16.0, "asymmetry": 0.0, "isotope": "177Hf", "quadrupole_coupling_size_MHz": 1307, "highest_NQR_line_MHz": 280}}}, "ground_state": {"method": "r²SCAN", "program": "dft", "energy_above_hull_meV_per_atom": 45, "magnetic_order": "none"}, "notes_on_the_results": {"notes": ["At Hf, a coarser mesh of k-points may change the gradient by up to a quarter, or by 0.04 × 10²¹ V/m² where it is small.", "The remaining notes are on the crystal's structure and ground state.", "The crystal lies 45 meV per atom above another structure of this formula, one from Alexandria in space group P4/nmm."]}, "run_times": {"this_property": ["r²SCAN single point with electric field gradients, 2 runs (4 atoms): 12 s (13,200 k-points) and 19 s (5,408 k-points) on 16 vCPUs."]}}